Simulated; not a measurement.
{"formula": "HfW2O8", "space_group": "P2_13", "property": "point defect", "of": {"defect": "interstitial H"}, "method": {"name": "DD-RSH-CAM supercell at one k-point, with the atoms held where r²SCAN left them after a search in PBEsol, and corrected for its size", "program": "VASP 6.6.1, with our DFT code for the band gap and the permittivities, and pydefect 0.10.1 for the correction"}, "notes": ["Charges from +1 to −1 were calculated, in a supercell of 88 atoms whose images lie 13.0 Å apart. There, at one mean-value k-point, away from Γ, VASP relaxed eleven defect structures with PBEsol, and then, with r²SCAN, the best at each charge that the defect held. A relaxation stops, often at its first step in the second functional, once it is predicted to gain under 4 meV more in the first or 8 meV in the second, and that gain is counted. One that runs out of steps may have up to 50 meV left. The size correction (after Kumagai and Oba) uses a static permittivity of 10.3.", "Only its likeliest places were calculated, so a lower one may have been missed. Only the nearest neighbours are listed, so longer bonds may be left out.", "The remaining notes are on the crystal's structure and ground state.", "In a wide-gap oxide of Ti, V, Nb, Ta, Mo or W, the gap in r²SCAN is typically 0 to 15% below the measured edge of absorption, by our tests."], "caution": "Some of these results are doubtful; see the notes after them.", "values": {"host_band_gap_eV": 7.49, "stable_charges": [1, 0, -1], "transition_levels": [{"charges": "+1/0", "above_valence_band_eV": 4.98, "below_conduction_band_eV": 2.51}, {"charges": "0/-1", "above_valence_band_eV": 6.73, "below_conduction_band_eV": 0.76}]}, "structure": {"cell": {"a": 9.171}, "sites": [["Hf", "4a", 0.2515, 0.2515, 0.2515], ["W", "4a", 0.5913, 0.5913, 0.5913], ["W", "4a", 0.8509, 0.8509, 0.8509], ["O", "4a", 0.4834, 0.4834, 0.4834], ["O", "4a", 0.7418, 0.7418, 0.7418], ["O", "12b", 0.038, 0.8069, 0.8178], ["O", "12b", 0.0446, 0.3028, 0.188]], "relaxed_in": "r²SCAN", "starting_structure": "a calculated one from the Materials Project"}, "ground_state": {"method": "r²SCAN", "program": "our DFT code", "energy_above_hull_meV_per_atom": 40, "magnetic_order": "none"}, "notes_on_the_results": {"notes": ["VASP then ran DD-RSH-CAM on three of the defect's structures and on the perfect cell, with the atoms held. Those are the states that were stable in r²SCAN or might become so, and the hybrid hasn't tested any other charge. The valence-band top is the perfect cell's highest level, moved by r²SCAN's step from its k-point to the true top, and the gap of 7.5 eV is DD-RSH-CAM's by our DFT code. These values leave out spin–orbit coupling, which narrows the ground state's gap by 0.07 eV. DD-RSH-CAM's share of exact exchange falls from 100% at short range to 30% at long range, which is the inverse of the crystal's electronic permittivity, and is half way between at 0.4 Å. Where a band edge is made of d levels whose shell isn't full, DD-RSH-CAM's gap can be far too wide: by 1 to 3 eV in the monoxides from MnO to NiO (Liu et al., 2020, J. Phys.: Condens. Matter 32, 015502). In our tests it is 0.7 eV too wide in TiO₂, whose shell is empty, and in LiCoO₂, whose cobalt has no moment, it is 6.5 eV where HSE06 gives 4.2.", "As the Fermi level rises through the gap, the defect's charge goes from +1 to 0, then −1. (+1/0) lies 4.98 eV above the valence-band top and 2.51 eV below the conduction-band bottom. (0/−1) lies 6.73 eV above the valence-band top and 0.76 eV below the conduction-band bottom.", "Counting from the valence-band top, the study from r²SCAN's energies, in HSE06's gap of 5.4 eV, has (+1/0) at 4.10 eV; (0/−1) at 4.29 eV. That puts (+1/0) 1.34 eV and (0/−1) 1.15 eV below HSE06's conduction-band bottom.", "At a charge of +1, it has 1 O at 0.98 Å. At a charge of 0, with one unpaired electron and 80% of the atoms' spin on one W, it has 1 O at 0.97 Å. At a charge of −1, it has 1 W at 1.71 Å, and one O atom has moved 0.9 Å off its site.", "At a charge of 0, DD-RSH-CAM leaves a force of 1.4 eV/Å, net of any in the perfect cell, on an atom, so that state might gain up to some tenths of an eV by relaxing."], "on_the_method": {"known_error": "This sort of defect wasn't checked systematically, but donors' levels deeper than 0.1 eV were 0.4 eV from measured ones on average, and anion vacancies' 0.2 eV."}}, "run_times": {"this_property": ["Our DFT code, r²SCAN DFPT permittivity and Born charges with their ground state (44 atoms, 3×3×3 k-mesh, further k-points of its own for the field's response): 40 s on 16 vCPUs (AMD EPYC).", "Our DFT code, RPA@r²SCAN dielectric matrix at one q-point with its ground state (44 atoms, 1 k-point, 3,218 empty bands, 100 eV screening cutoff): 3.6 min on 16 vCPUs (Intel Xeon).", "Our DFT code, DD-RSH-CAM single point (44 atoms, 2×2×2 k-mesh): 5.4 min on 16 vCPUs (Intel Xeon).", "Our DFT code, DD-RSH-CAM's screened stand-in single point with band energies (44 atoms, 2×2×2 k-mesh, bands at 1 k-point): 3.1 min on 16 vCPUs (AMD EPYC).", "Our DFT code, HSE06 single point with band energies (44 atoms, 2×2×2 k-mesh, bands at 1 k-point): 3.5 min on 16 vCPUs (AMD EPYC).", "Our DFT code, r²SCAN single point with band energies (44 atoms, 32 k-points, bands at 4 k-points): 16 s on 16 vCPUs (AMD EPYC).", "Our DFT code, r²SCAN DFPT Γ-point phonons, permittivity and Born charges with their ground state (44 atoms, 3×3×3 k-mesh, further k-points of its own for the field's response): 4.9 min on 16 vCPUs (AMD EPYC).", "pydefect, finite-size charge corrections, 13 runs: 2 to 4 s each on 4 vCPUs, summing to 34 s.", "Its runs, timed or not, include those on the perfect crystal, and the semilocal search for the defect's structures."]}}